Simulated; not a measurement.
{"formula": "Sr2Pd2Sb3", "space_group": "Cmcm", "property": "plasma frequency and Fermi velocity", "method": {"name": "r²SCAN+rVV10", "program": "The DFT code and BoltzTraP2 26.3.1", "known_error": "In our tests on 28 metals, its plasma frequencies missed the measured ones by 13% in the median and were mostly too high, most of all in the magnets Fe and FeSn, at 1.7 and 2.6 times the measured."}, "notes": ["BoltzTraP2 interpolated the bands from 4969 irreducible k-points. The sums over the Fermi surface are at 300 K, without spin–orbit coupling. The plasma frequency is Drude's, unscreened. All electrons are taken to have one mean free path λ, which isn't calculated. Correlations that make electrons heavier are left out."], "values": {"plasma_frequency_eV": 2.75, "rms_fermi_velocity_1e5_m_per_s": 4.94, "resistivity_times_mean_free_path_1e-16_ohm_m2": 33.8, "lowest_plasma_frequency_eV": 1.77, "highest_plasma_frequency_eV": 3.41, "resistivity_times_mean_free_path_along_best_axis_1e-16_ohm_m2": 23.0, "resistivity_times_mean_free_path_along_worst_axis_1e-16_ohm_m2": 73.4}, "structure": {"cell": {"a": 4.754, "b": 20.698, "c": 7.269}, "sites": [["Sr", "4c", 0, 0.0436, 0.25], ["Sr", "4c", 0, 0.8393, 0.25], ["Pd", "8f", 0, 0.2969, 0.5519], ["Sb", "4c", 0, 0.2204, 0.25], ["Sb", "8f", 0, 0.4242, 0.0461]], "relaxed_in": "r²SCAN+rVV10", "starting_structure": "a calculated one from the Alexandria database"}, "ground_state": {"method": "r²SCAN+rVV10", "program": "dft", "energy_above_hull_meV_per_atom": 73, "magnetic_order": "none"}, "notes_on_the_results": {"notes": ["The plasma frequency is 3.41 eV along a, 2.82 along c and 1.77 along b, with a root mean square of 2.75. On their own k-mesh, these sums have 0.30 states per eV and atom at the Fermi level.", "The resistivity times λ is 23.0 × 10⁻¹⁶ Ω m² along a, 31.5 along c and 73.4 along b, with a harmonic mean of 33.8."]}, "run_times": {"this_property": ["r²SCAN+rVV10 single point with band energies, 16 runs (14 atoms, 120 k-points): from 28 s (bands at 51 k-points) to 2.0 min (bands at 994 k-points) on 16 vCPUs (Intel Xeon), summing to 20 min.", "BoltzTraP2, band interpolation and Boltzmann transport, 5 runs (14 atoms, 6 bands): from 3 s (51 irreducible k-points) to 19 s (1,900 irreducible k-points) on 4 vCPUs (AMD EPYC), summing to 36 s.", "BoltzTraP2, band interpolation and Boltzmann transport (14 atoms, 6 bands, 4,969 irreducible k-points): 72 s on 32 vCPUs (Intel Xeon).", "Together these used 6.1 vCPU-hours."]}}